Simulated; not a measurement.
{"formula": "ZrSnO4", "space_group": "Cmmm", "property": "lattice thermal conductivity", "of": {"temperature_K": 300}, "method": {"name": "the phonons' Boltzmann equation with three-phonon, four-phonon and isotope scattering, and wave-like tunnelling between branches, on forces from r²SCAN", "program": "The DFT code, phono3py 4.13 and FourPhonon 1.3, with our own scripts for the force constants", "known_error": "In our test of r²SCAN near 300 K on 44 crystals that are bonded in three dimensions, it lay typically 13% above single crystals' measured values and 50% above polycrystals', and one in ten was off by a factor of 2."}, "notes": ["The crystal is taken as perfectly ordered, and any mixing of its elements on one kind of site, as in a solid solution, would usually lower the conductivity, and greatly if their masses differ widely.", "The conductivity is a mean over directions, for the perfect lattice as it is at 0 K, whether or not that survives to this temperature.", "The force constants were fitted to the forces in 156 randomly displaced supercells, with Born charges found by perturbation theory with r²SCAN.", "The strongest bonds set the cubic forces' share, which says little of a loosely held atom.", "The carriers' medians are weighted by the heat that each mode carries, and that of the free path needn't be the product of the other two. These medians follow whichever modes still carry the heat, so more scattering can raise them.", "Branches are counted from the lowest at each wavevector.", "The phonons' mesh has 1,666 wavevectors, and a listed mode's share of the heat is that of all its equivalent wavevectors together. The modes nearest Γ also stand for the longer waves that the mesh misses, so their shares, and those of the lowest frequencies, depend on the mesh.", "Tunnelling between branches is in the conductivity, and is left out of the shares of the heat and of the medians.", "The grains' walls are taken to scatter every phonon. The values by axis within one grain have the bulk crystal's tunnelling.", "An element's sites are numbered in the order in which the structure lists them.", "Wavevectors q are in the reciprocal axes of the conventional cell.", "The values leave out spin–orbit coupling.", "The remaining notes are on the crystal's structure and ground state.", "The gap in r²SCAN is typically 20 to 30% too narrow, by our tests."], "caution": "The crystal's structure or ground state is in some doubt; see the notes after the results.", "structure": {"cell": {"a": 6.799, "b": 6.866, "c": 3.218}, "sites": [["Zr", "2a", 0, 0, 0], ["Sn", "2c", 0.5, 0, 0.5], ["O", "4h", 0.1965, 0, 0.5], ["O", "4i", 0, 0.3076, 0]], "relaxed_in": "r²SCAN", "starting_structure": "a calculated one from the Alexandria database"}, "values": {"conductivity_W_per_m_K": 30, "conductivity_by_axis_W_per_m_K": {"a": 24, "b": 26, "c": 39}, "isotopically_pure_conductivity_W_per_m_K": 31, "conductivity_in_100_nm_grains_W_per_m_K": 17, "conductivity_by_axis_within_one_100_nm_grain_W_per_m_K": {"a": 13, "b": 15, "c": 22}, "frequency_below_which_heat_is_carried_in_100_nm_grains_cm-1": {"50%": 129, "90%": 281}, "percent_of_heat_by_the_lowest_three_branches_in_100_nm_grains": 64, "lattice_thermal_diffusivity_mm2_per_s": 12, "isochoric_heat_capacity_MJ_per_m3_K": 2.52, "heat_carriers": {"median_free_path_nm": 63, "median_speed_km_per_s": 4.0, "median_lifetime_ps": 14, "percent_of_heat_capacity_that_carries_half_the_heat": 1.9}, "frequency_below_which_heat_is_carried_cm-1": {"50%": 94, "90%": 239}, "percent_of_heat_by_frequency_cm-1": {"0 to 50": 18, "50 to 100": 35, "100 to 150": 22, "150 to 200": 11, "200 to 250": 5, "250 to 300": 4, "over 300": 4}, "percent_of_heat_by_branch": {"1": 27, "2": 27, "3": 24, "4": 6, "5": 5, "6": 2, "7 to 18": 9}, "modes_that_carry_the_most_heat": [{"branch": 3, "at": "q = (0, 0, 1/17)", "equivalent_wavevectors": 2, "frequency_cm-1": 52, "speed_km_per_s": 8.5, "lifetime_ps": 120, "percent_of_heat": 3.1}, {"branch": 2, "at": "q = (0, 0, 1/17)", "equivalent_wavevectors": 2, "frequency_cm-1": 25, "speed_km_per_s": 4.0, "lifetime_ps": 380, "percent_of_heat": 2.2}, {"branch": 2, "at": "q = (1/7, 0, 0)", "equivalent_wavevectors": 2, "frequency_cm-1": 29, "speed_km_per_s": 4.0, "lifetime_ps": 280, "percent_of_heat": 1.9}, {"branch": 3, "at": "q = (1/7, 1/7, 1/17)", "equivalent_wavevectors": 8, "frequency_cm-1": 82, "speed_km_per_s": 7.1, "lifetime_ps": 27, "percent_of_heat": 1.7}, {"branch": 1, "at": "q = (0, 1/7, 1/17)", "equivalent_wavevectors": 4, "frequency_cm-1": 30, "speed_km_per_s": 3.5, "lifetime_ps": 180, "percent_of_heat": 1.6}, {"branch": 1, "at": "q = (1/7, 1/7, 1/17)", "equivalent_wavevectors": 8, "frequency_cm-1": 45, "speed_km_per_s": 3.8, "lifetime_ps": 86, "percent_of_heat": 1.6}, {"branch": 3, "at": "q = (0, 1/7, 1/17)", "equivalent_wavevectors": 4, "frequency_cm-1": 71, "speed_km_per_s": 7.5, "lifetime_ps": 36, "percent_of_heat": 1.4}, {"branch": 3, "at": "q = (1/7, 0, 1/17)", "equivalent_wavevectors": 4, "frequency_cm-1": 74, "speed_km_per_s": 7.6, "lifetime_ps": 32, "percent_of_heat": 1.3}], "heat_capacity_weighted_anharmonic_linewidth_percent_of_frequency": 1.3, "cubic_forces_at_classical_thermal_displacements_percent_of_harmonic": 13, "four_phonon_percent_of_heat_carrying_phonons_scattering": 4, "tunnelling_percent_of_conductivity": 1}, "ground_state": {"method": "r²SCAN", "program": "dft", "energy_above_hull_meV_per_atom": 41, "magnetic_order": "none"}, "notes_on_the_results": {"notes": ["The conductivity would be 4% higher without four-phonon scattering, and 1% higher in the relaxation-time approximation.", "Our own correction for the longest sound waves, which phono3py's mesh samples poorly, gives 11% of the conductivity.", "By the fitted force constants, the lowest optical mode at Γ is 123 cm⁻¹, with 100% of its kinetic energy on O (50% on O1 and 50% on O2); and the lowest mode of the waves that double the cell, at q = (1, 0, 1/2), is 69 cm⁻¹, moving the atoms mostly along a, with 72% of its kinetic energy on Zr and 28% on O (16% on O2 and 13% on O1).", "A separate calculation of its harmonic spectrum, by frozen waves, found no imaginary mode at its own wavevectors.", "The remaining notes are on the crystal's structure and ground state.", "Learned potentials relaxed some other structures of this formula and put them higher, and DFT didn't calculate them, so one may still be lower."]}, "run_times": {"this_property": ["Drawing of randomly displaced supercells: 2 s on 4 vCPUs (AMD EPYC).", "r²SCAN single point, 158 runs: from 7 s (18 atoms, 12 k-points) to 16 s (30 atoms, 16 k-points) on 4 vCPUs (AMD EPYC), summing to 30 min.", "r²SCAN single point, 2 runs (30 atoms, 3×3×3 k-mesh): 9 to 10 s each on 16 vCPUs (AMD EPYC).", "r²SCAN DFPT permittivity and Born charges with their ground state (6 atoms, 192 k-points, further k-points of its own for the field's response): 17 s on 4 vCPUs (Intel Xeon 6975P-C).", "phono3py and FourPhonon, phonon Boltzmann transport with three-phonon scattering and randomly sampled four-phonon processes, after a fit of force constants to given forces (6 atoms, 1,666 three-phonon q-points): 3.4 min on 16 vCPUs (AMD EPYC).", "Together these used 3.0 vCPU-hours."]}}